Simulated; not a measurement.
{"formula": "Hf4O", "space_group": "Fdd2", "property": "electric field gradients and quadrupole couplings", "method": {"name": "r²SCAN", "program": "dft", "known_error": "In our tests on 74 crystals, 83 quadrupole couplings of various elements lay typically 10% from the measured ones, and within 25% four times in five, though small ones can be far off."}, "notes": ["The gradients are for atoms at rest. Vzz is the tensor's principal value of largest size. A coupling is the size of eQVzz/h, for the isotope's tabulated quadrupole moment Q (Stone, IAEA, INDC(NDS)-0833, 2021). A site's number counts its element's sites in the structure's order.", "Spin–orbit coupling is left out, which can move the gradients at and beside Hf. In our tests it moved some heavy elements' by next to nothing, and Bi's in Bi₂Se₃ by over half."], "caution": "Some of these results are doubtful; see the notes after them.", "structure": {"cell": {"a": 10.141, "b": 11.18, "c": 6.442}, "sites": [["Hf", "16b", 0.1228, 0.1674, 0], ["Hf", "16b", 0.1236, 0.165, 0.5053], ["O", "8a", 0, 0, 0.4972]], "relaxed_in": "r²SCAN", "starting_structure": "a calculated one from the Alexandria database"}, "values": {"sites": {"Hf1": {"Vzz_1e21_V_per_m2": 8.53, "asymmetry": 0.82, "isotope": "177Hf", "quadrupole_coupling_size_MHz": 695, "highest_NQR_line_MHz": 138}, "Hf2": {"Vzz_1e21_V_per_m2": 7.38, "asymmetry": 0.6, "isotope": "177Hf", "quadrupole_coupling_size_MHz": 602, "highest_NQR_line_MHz": 124}, "O": {"Vzz_1e21_V_per_m2": -0.36, "asymmetry": 0.39, "Vzz_axis": "at 40° to its shortest bond (to Hf)", "isotope": "17O", "quadrupole_coupling_size_MHz": 0.225, "highest_NQR_line_MHz": 0.066}}}, "ground_state": {"method": "r²SCAN", "program": "dft", "energy_above_hull_meV_per_atom": 11, "magnetic_order": "none"}, "notes_on_the_results": {"notes": ["By Löwdin's projections, O's p orbital along the axis of Vzz holds 1.64 electrons, and the two across it 1.63 each on average. These counts move charge from anions to cations, so they compare only between sites with like neighbours, and to about 0.03 electron. In our tests an imbalance of under 0.2 electron followed the gradient poorly.", "At Hf1 and Hf2, a coarser mesh of k-points may change the gradient by up to a quarter, or by 0.04 × 10²¹ V/m² where it is small.", "Where the asymmetry is near 1, Vzz's sign and axis say little.", "The remaining notes are on the crystal's structure and ground state.", "Another structure of this formula, one built by analogy with a form of Zr₄O, in space group R-3, lies 8 meV per atom below the crystal."]}, "run_times": {"this_property": ["r²SCAN single point with electric field gradients, 2 runs (10 atoms): 41 s (1,215 k-points) and 67 s (2,400 k-points) on 16 vCPUs (AMD EPYC).", "r²SCAN single point (10 atoms, 8×8×8 k-mesh): 92 s on 4 vCPUs (AMD EPYC).", "Together these used 35 vCPU-minutes."]}}